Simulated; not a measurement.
{"formula": "SrAlOsO6", "space_group": "P312", "property": "band gap", "method": {"name": "HSE06, without phonons or spin–orbit coupling", "program": "dft", "known_error": "In our one test on a magnet of a 4d or 5d metal HSE06's gap was about 2 eV wider than the measured one, and in 44 magnetic insulators of 3d metals it missed by 0.7 eV on average."}, "notes": ["Whether the gap is direct is judged in the zone of the magnetic cell, which is twice as large as the crystal's primitive cell and folds its bands.", "HSE06 with spin–orbit coupling isn't set up here for magnets.", "Spin–orbit coupling, which is left out, may change this gap.", "An atomic sphere holds only a third to three quarters of a 4d or 5d ion's spin.", "The remaining notes are on the crystal's structure and ground state.", "The ground state's two gaps alone don't show whether spin–orbit coupling has inverted the bands.", "The magnetic orders were compared without spin–orbit coupling, which is strong on Os, and can change which is lowest.", "r²SCAN can choose the wrong magnetic order, or give one to a crystal that really has none."], "caution": "Some of these results are doubtful; see the notes after them.", "values": {"band_gap_eV": 1.52, "gap_type": "indirect", "least_direct_gap_eV": 1.56, "band_gap_with_spin_orbit_eV": null, "sizes_of_the_largest_moments_within_atomic_spheres_μB": {"Os": 0.43}}, "structure": {"cell": {"a": 5.046, "c": 5.339}, "sites": [["Sr", "1a", 0, 0, 0], ["Al", "1d", "1/3", "2/3", 0.5], ["Os", "1f", "2/3", "1/3", 0.5], ["O", "6l", 0.3903, 0.0015, 0.6981]], "relaxed_in": "r²SCAN", "starting_structure": "a calculated one from the Alexandria database"}, "ground_state": {"method": "r²SCAN", "program": "dft", "energy_above_hull_meV_per_atom": 20, "band_gap_eV": 0.38, "band_gap_with_spin_orbit_eV": 0.23, "magnetic_order": "antiferromagnetic"}, "notes_on_the_results": {"notes": ["HSE06 can hold up moments and open a false gap in a compound of a 4d or 5d metal that is really a metal, as many ruthenates and molybdates are."]}, "run_times": {"this_property": ["HSE06 single point with band energies (18 atoms, 36 k-points, bands at 7 k-points, spin-polarised): 1.8 min on 16 vCPUs (Intel Xeon)."]}}